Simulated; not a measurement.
{"property": "hyperfine couplings of a paramagnetic defect, as ESR and ENDOR would see them", "host": "α-Al₂O₃", "formula": "Al2O3", "defect": "an interstitial H next to an interstitial H", "symbol": "H_i–H_i", "charge": -1, "spin_S": "1/2", "method": "Every coupling is calculated by DFT, and not measured, in the plane-wave PAW program VASP 6.6.1 (a patched build), with the tensors as in Szász, Hornos, Marsman and Gali (Phys. Rev. B 88, 075202). Each is under its method's name: the screened hybrid HSE06; DD-PBE0, an unscreened hybrid with a share of 1/ε∞ = 0.322 of exact exchange (with ε∞ from r²SCAN in our DFT code); the meta-GGA r²SCAN; or the GGA PBEsol. With less exact exchange a trapped carrier tends to spread further. The cell has 190 sites, on r²SCAN's lattice from our DFT code, with the Γ point alone, a cutoff of 400 eV and the PAW files Al_GW, H and O. The starting structure and the spin came from an earlier search over sites, shapes and spins, in r²SCAN and HSE06 in our DFT code. HSE06 relaxed it at that spin, aiming at forces under 0.05 eV/Å. Each method was then made self-consistent at that one structure and spin, from HSE06's orbitals. The contact term includes VASP's perturbative term for the core's polarisation at O, which VASP finds with a GGA's potential in every method. It leaves out the frozen core's polarisation at Al. The calculation is scalar-relativistic, with no spin–orbit coupling, and so has no g shift and no orbital term. It has no vibrations either. Nuclear spins, moments and abundances are from EasySpin's table, after Stone (IAEA INDC(NDS)-0658 and 0650).", "lab_check": "For nuclei other than transition-metal guests' own, the method passed its check against 73 measured couplings of 45 centres: HSE06's median error in a coupling's size was 7%, with 65 within 30%. DD-PBE0's was 7%, r²SCAN's 10% and PBEsol's 19%. HSE06's median error in 16 measured quadrupole couplings' sizes was 8%, and 58 of 71 centres had the point group of their source's model. Signs weren't checked, and many of the measured values were read from abstracts or from others' tables. Another 8 measured centres have no finished calculation.", "known_error": "In tests in HSE06 on a few centres, the largest coupling of the atom with the most spin changed by up to 7% in a cell twice as large (5 centres, in SiC, AlN, Si₃N₄ and HfO₂), by up to 3% with a higher cutoff and finer grids (9 centres), and by under 1% when relaxed further (10). In the first two of those tests, weaker couplings changed by up to 11% and 6%. All of those were at the Γ point. For five more centres in smaller cells of InGaZnO₄, In₂O₃ and ZnO, three of them at a mean-value point, the higher cutoff and finer grids changed none by over 4%. In narrower gaps the spin reaches further, and the errors are larger: for Se⁺ in Si, in PBEsol, 512 sites on a mesh changed the nearest Si's coupling by about 20%, and a weaker one by over a factor of two. Each PAW file was tested on a few small radicals or free ions, against all-electron X2C in PySCF in the same functional, with the coupling's operator by our own code. Each isotope below has VASP's error in a for the worst test with s-like spin, and for the worst with pure p or d spin, whose a comes from polarisation alone, where there was such a test. Those errors are percentages of the all-electron HSE06 value, and a positive one lies on the side away from zero. With p or d spin, much of r²SCAN's and PBEsol's difference from HSE06 in a is this error in the core's treatment, so b and the atoms' spins compare the functionals more fairly. The field gradients weren't tested in that way. Quadrupole couplings of B, Zn, Ga, Ge and In may be somewhat off. Searching 61 defects again, with three times the random moves, found a lower state at 7 of their 183 stable charges (4%).", "definitions": "Couplings are for H = S·A·I, with the state's whole spin S, and include the sign of the isotope's magnetic moment. The isotropic part a is the contact term. The axial part b is half of the dipolar principal value of largest size, so an axial tensor has a + 2b along its axis and a − b across it. At g = 2, 28.0 MHz splits a line by 1 mT. Vzz is the electric field gradient's principal value of largest size, and η is |Vxx − Vyy|/|Vzz|. In the methods other than HSE06, b and Vzz are from the principal values whose axes lie nearest to HSE06's. An atom's spin is the net spin, in electrons, of all the space that is nearer to it than to any other atom, so a vacancy's is shared among its neighbours. The parts by angular momentum are those within its PAW sphere, which misses much of a diffuse orbital and can take in some of a neighbour's. Places are in Å from the defect's middle. They and the axes are in the Cartesian frame of the primitive cell below. A small v is a vacancy.", "notes": ["In the search this charge was never the lowest, at any Fermi level in the gap, so it would be seen only out of equilibrium, as after light or irradiation.", "The quadrupole coupling of Al may be somewhat too small, through its PAW file."], "structure_in_HSE06": {"in_words": "One H lies between the sites, with 2 Al at 1.91 to 1.94 Å and 6 O at 2.01 to 2.05 Å. One H lies between the sites, with 2 Al at 1.65 Å. Those two atoms are 5.11 Å apart.", "atoms_as_element_x_y_z_spin": ["H 0.00 -1.36 2.16 0.66", "H 0.00 1.36 -2.16 0.00", "Al 0.00 1.36 -0.52 0.00", "Al -0.01 1.36 -3.81 0.00", "Al -0.01 -1.39 0.26 0.00", "Al -0.01 -1.37 4.10 0.00", "O -0.94 0.03 3.27 0.05", "O 1.69 -1.28 3.28 0.05", "O 0.76 0.13 1.03 0.06", "O -1.71 -1.51 1.08 0.05", "O 0.94 -2.80 1.06 0.05", "O -0.76 -2.90 3.28 0.05", "O 0.99 -0.14 -3.30 0.00", "O -0.81 -0.25 -1.03 0.00", "O -1.80 1.25 -3.30 0.00", "O 0.80 2.97 -3.30 0.00", "O -0.99 2.86 -1.03 0.00", "O 1.80 1.47 -1.04 0.00"]}, "spin_on_all_atoms_by_element": {"HSE06": {"Al": 0.01, "H": 0.66, "O": 0.33}, "DD-PBE0": {"Al": 0.01, "H": 0.67, "O": 0.32}, "r²SCAN": {"Al": 0.01, "H": 0.65, "O": 0.34}, "PBEsol": {"Al": 0.03, "H": 0.61, "O": 0.36}}, "isotopes": {"¹H": {"I": "1/2", "γ/2π_MHz/T": 42.577, "natural_abundance_percent": 99.9885, "tests_on_radicals": {"with s-like spin": {"all_electron_a_in_HSE06_MHz": 1440, "VASP's_error_percent": {"HSE06": 0, "r²SCAN": 1, "PBEsol": 0}}}}, "¹⁷O": {"I": "5/2", "γ/2π_MHz/T": -5.774, "Q_barn": -0.0256, "natural_abundance_percent": 0.038, "tests_on_radicals": {"with s-like spin": {"all_electron_a_in_HSE06_MHz": -275, "VASP's_error_percent": {"HSE06": 3, "r²SCAN": 15, "PBEsol": 6}}, "with pure p spin": {"all_electron_a_in_HSE06_MHz": -58.8, "VASP's_error_percent": {"HSE06": 5, "r²SCAN": 69, "PBEsol": 19}}, "VASP's_error_in_b_in_HSE06_percent": 2}}, "²⁷Al": {"I": "5/2", "γ/2π_MHz/T": 11.103, "Q_barn": 0.1466, "natural_abundance_percent": 100.0, "tests_on_radicals": {"with s-like spin": {"all_electron_a_in_HSE06_MHz": 640, "VASP's_error_percent": {"HSE06": -1, "r²SCAN": -5, "PBEsol": 0}}, "with pure p spin": {"all_electron_a_in_HSE06_MHz": -118, "VASP's_error_percent": {"HSE06": 4, "r²SCAN": 11, "PBEsol": -4}}, "VASP's_error_in_b_in_HSE06_percent": 0}}}, "about_the_shells": "No symmetry was imposed on the runs. The approximate point group has those of the crystal's operations that keep the nearby atoms within 0.07 Å (0.2 Å in a flexible network, if its bonds match), and the main spins and their couplings within 15%, in HSE06 or on a mesh if one was run. Spins and tensors are averaged over it, since the supercell and its k-point often have less symmetry than the defect. Where they split like nuclei by more than that, the group found is too low. A shell is the nuclei of one element that lie about as far from the defect's middle and whose principal values match within about 5% of the largest, by symmetry or by chance. Its values are their mean, and its place, neighbours and axis are those of one of them. Only the defect's own atoms, those with the most spin and the most strongly coupled are given, and none that lies nearly as close to the defect's image in the next cell. The values are for one frozen structure, whose spin can be gathered on fewer atoms than ESR finds. A real centre that hops or tunnels between like distortions shows their average, and one on another of the host's sites may differ.", "approximate_point_group": "C1", "shells": [{"nucleus": "¹H", "count": 1, "role": "the defect's own and the one with the most spin in HSE06", "place_Å": "0.00 -1.36 2.16", "neighbours": "2 Al at 1.91 to 1.94 Å and 6 O at 2.01 to 2.05 Å", "spin_on_each_atom": {"HSE06": 0.656, "DD-PBE0": 0.665, "r²SCAN": 0.65, "PBEsol": 0.607}, "spin_in_its_sphere_in_HSE06": {"s": 0.367, "p": 0.001}, "isotropic_a_MHz": {"HSE06": 1413, "DD-PBE0": 1434, "r²SCAN": 1437, "PBEsol": 1270}, "axial_b_MHz": {"HSE06": 8.31, "DD-PBE0": 8.34, "r²SCAN": 8.52, "PBEsol": 8.19}, "principal_values_in_HSE06_MHz": [1429, 1405, 1404], "axis_of_b_in_HSE06": "0.01 0.00 1.00"}, {"nucleus": "¹H", "count": 1, "role": "the defect's own", "place_Å": "0.00 1.36 -2.16", "from_the_nearest_atom_with_the_most_spin_Å": 5.11, "neighbours": "2 Al at 1.65 Å", "spin_on_each_atom": {"HSE06": 0.0, "DD-PBE0": 0.0, "r²SCAN": 0.0, "PBEsol": 0.0}, "isotropic_a_MHz": {"HSE06": 0.12, "DD-PBE0": 0.09, "r²SCAN": 0.18, "PBEsol": 0.51}, "axial_b_MHz": {"HSE06": 0.57, "DD-PBE0": 0.57, "r²SCAN": 0.56, "PBEsol": 0.56}, "principal_values_in_HSE06_MHz": [1.25, -0.52, -0.36], "axis_of_b_in_HSE06": "0.04 -0.48 0.88"}, {"nucleus": "¹⁷O", "count": 1, "place_Å": "0.76 0.13 1.03", "from_the_nearest_atom_with_the_most_spin_Å": 2.02, "neighbours": "4 Al at 1.86 to 2.11 Å and 1 H at 2.02 Å", "spin_on_each_atom": {"HSE06": 0.059, "DD-PBE0": 0.058, "r²SCAN": 0.06, "PBEsol": 0.063}, "spin_in_its_sphere_in_HSE06": {"s": 0.005, "p": 0.049}, "isotropic_a_MHz": {"HSE06": -39.7, "DD-PBE0": -40.9, "r²SCAN": -42.5, "PBEsol": -37.0}, "core's_part_of_a_in_HSE06_MHz": 8.21, "axial_b_MHz": {"HSE06": -10.8, "DD-PBE0": -10.8, "r²SCAN": -11.2, "PBEsol": -10.9}, "principal_values_in_HSE06_MHz": [-61.4, -28.9, -28.8], "axis_of_b_in_HSE06": "0.43 0.76 -0.49", "quadrupole_coupling_eQVzz/h_MHz": {"HSE06": 2.03, "DD-PBE0": 2.05, "r²SCAN": 1.94, "PBEsol": 1.84}, "η_in_HSE06": 0.72}, {"nucleus": "¹⁷O", "count": 1, "place_Å": "-0.94 0.03 3.27", "from_the_nearest_atom_with_the_most_spin_Å": 2.01, "neighbours": "4 Al at 1.88 to 1.98 Å and 1 H at 2.01 Å", "spin_on_each_atom": {"HSE06": 0.054, "DD-PBE0": 0.053, "r²SCAN": 0.056, "PBEsol": 0.058}, "spin_in_its_sphere_in_HSE06": {"s": 0.005, "p": 0.045}, "isotropic_a_MHz": {"HSE06": -40.6, "DD-PBE0": -41.7, "r²SCAN": -43.3, "PBEsol": -38.1}, "core's_part_of_a_in_HSE06_MHz": 7.42, "axial_b_MHz": {"HSE06": -9.96, "DD-PBE0": -9.93, "r²SCAN": -10.3, "PBEsol": -10.0}, "principal_values_in_HSE06_MHz": [-60.6, -30.7, -30.6], "axis_of_b_in_HSE06": "-0.45 0.76 0.47", "quadrupole_coupling_eQVzz/h_MHz": {"HSE06": 2.33, "DD-PBE0": 2.35, "r²SCAN": 2.24, "PBEsol": 2.14}, "η_in_HSE06": 0.58}, {"nucleus": "¹⁷O", "count": 1, "place_Å": "1.69 -1.28 3.28", "from_the_nearest_atom_with_the_most_spin_Å": 2.02, "neighbours": "4 Al at 1.86 to 1.99 Å and 1 H at 2.02 Å", "spin_on_each_atom": {"HSE06": 0.051, "DD-PBE0": 0.051, "r²SCAN": 0.053, "PBEsol": 0.055}, "spin_in_its_sphere_in_HSE06": {"s": 0.005, "p": 0.042}, "isotropic_a_MHz": {"HSE06": -39.5, "DD-PBE0": -40.6, "r²SCAN": -42.1, "PBEsol": -37.3}, "core's_part_of_a_in_HSE06_MHz": 7.01, "axial_b_MHz": {"HSE06": -9.49, "DD-PBE0": -9.46, "r²SCAN": -9.8, "PBEsol": -9.56}, "principal_values_in_HSE06_MHz": [-58.5, -30.1, -30.0], "axis_of_b_in_HSE06": "0.88 0.00 0.48", "quadrupole_coupling_eQVzz/h_MHz": {"HSE06": 2.24, "DD-PBE0": 2.26, "r²SCAN": 2.15, "PBEsol": 2.05}, "η_in_HSE06": 0.6}, {"nucleus": "¹⁷O", "count": 1, "place_Å": "-1.71 -1.51 1.08", "from_the_nearest_atom_with_the_most_spin_Å": 2.03, "neighbours": "4 Al at 1.86 to 1.95 Å and 1 H at 2.03 Å", "spin_on_each_atom": {"HSE06": 0.051, "DD-PBE0": 0.05, "r²SCAN": 0.052, "PBEsol": 0.054}, "spin_in_its_sphere_in_HSE06": {"s": 0.005, "p": 0.041}, "isotropic_a_MHz": {"HSE06": -39.1, "DD-PBE0": -40.2, "r²SCAN": -41.6, "PBEsol": -36.6}, "core's_part_of_a_in_HSE06_MHz": 6.87, "axial_b_MHz": {"HSE06": -9.32, "DD-PBE0": -9.3, "r²SCAN": -9.64, "PBEsol": -9.38}, "principal_values_in_HSE06_MHz": [-57.8, -29.8, -29.8], "axis_of_b_in_HSE06": "0.89 0.03 0.45", "quadrupole_coupling_eQVzz/h_MHz": {"HSE06": 2.18, "DD-PBE0": 2.19, "r²SCAN": 2.09, "PBEsol": 2.0}, "η_in_HSE06": 0.59}, {"nucleus": "¹⁷O", "count": 1, "place_Å": "0.94 -2.80 1.06", "from_the_nearest_atom_with_the_most_spin_Å": 2.04, "neighbours": "4 Al at 1.86 to 1.98 Å and 1 H at 2.04 Å", "spin_on_each_atom": {"HSE06": 0.05, "DD-PBE0": 0.049, "r²SCAN": 0.051, "PBEsol": 0.053}, "spin_in_its_sphere_in_HSE06": {"s": 0.004, "p": 0.041}, "isotropic_a_MHz": {"HSE06": -38.1, "DD-PBE0": -39.1, "r²SCAN": -40.6, "PBEsol": -36.0}, "core's_part_of_a_in_HSE06_MHz": 6.74, "axial_b_MHz": {"HSE06": -9.15, "DD-PBE0": -9.13, "r²SCAN": -9.45, "PBEsol": -9.21}, "principal_values_in_HSE06_MHz": [-56.4, -29.0, -28.9], "axis_of_b_in_HSE06": "-0.45 0.77 0.46", "quadrupole_coupling_eQVzz/h_MHz": {"HSE06": 2.25, "DD-PBE0": 2.27, "r²SCAN": 2.16, "PBEsol": 2.07}, "η_in_HSE06": 0.47}, {"nucleus": "²⁷Al", "count": 1, "place_Å": "-0.01 -1.39 0.26", "from_the_nearest_atom_with_the_most_spin_Å": 1.91, "neighbours": "6 O at 1.87 to 2.00 Å and 1 H at 1.91 Å", "spin_on_each_atom": {"HSE06": 0.004, "DD-PBE0": 0.004, "r²SCAN": 0.003, "PBEsol": 0.008}, "spin_in_its_sphere_in_HSE06": {"s": -0.003, "d": 0.006}, "isotropic_a_MHz": {"HSE06": -28.2, "DD-PBE0": -29.3, "r²SCAN": -28.7, "PBEsol": -16.5}, "axial_b_MHz": {"HSE06": 3.24, "DD-PBE0": 3.25, "r²SCAN": 3.0, "PBEsol": 3.46}, "principal_values_in_HSE06_MHz": [-31.4, -31.4, -21.7], "axis_of_b_in_HSE06": "0.00 -0.01 1.00", "quadrupole_coupling_eQVzz/h_MHz": {"HSE06": -2.43, "DD-PBE0": -2.45, "r²SCAN": -2.35, "PBEsol": -2.35}, "η_in_HSE06": 0.71}], "agreement_between_methods": {"about": "Each is against HSE06. The overlap is 1 − Σ|s − s′|/Σ(|s| + |s′|) over all atoms, and is 1 where their spins are the same. The counts and the mean are over the shells above that have a principal value of 5 MHz or more in HSE06, and the mean is of the changes' sizes, in the principal value whose axis lies nearest to that of HSE06's largest.", "DD-PBE0": {"overlap_of_the_atoms'_spins": 0.99, "shells_with_the_same_sign_of_a": "7 of 7", "same_strongest_shell": true, "mean_change_in_the_largest_principal_value_percent": 2}, "r²SCAN": {"overlap_of_the_atoms'_spins": 0.99, "shells_with_the_same_sign_of_a": "7 of 7", "same_strongest_shell": true, "mean_change_in_the_largest_principal_value_percent": 4}, "PBEsol": {"overlap_of_the_atoms'_spins": 0.95, "shells_with_the_same_sign_of_a": "7 of 7", "same_strongest_shell": true, "mean_change_in_the_largest_principal_value_percent": 9}}, "host_crystal": {"space_group": "R-3c", "primitive_cell_Å": ["-4.7596 0.0000 0.0000", "2.3798 -4.1219 0.0000", "-2.3798 1.3740 4.3321"], "supercell_matrix": [[-2, -3, -1], [0, 2, -1], [3, 0, -1]], "nearest_image_Å": 12.7}, "run_times": ["a rough start in PBEsol or PBEsol+U, an HSE06 relaxation, and the couplings in HSE06 and then in the three other methods, in VASP (192 atoms): 3,431 s on 16 vCPUs (AMD EPYC)."]}